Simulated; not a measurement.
{"formula": "Sr2UNpO6", "space_group": "P2_1/c", "property": "band gap", "method": {"name": "HSE06, without phonons or spin–orbit coupling", "program": "dft", "known_error": "We have no test on such magnets, and in our tests on four magnetic dioxides of actinides HSE06 missed the measured gap by 0.3 eV on average."}, "notes": ["Spin–orbit coupling, which is left out, splits a partly filled f shell, and may change this gap markedly.", "The remaining notes are on the crystal's structure and ground state.", "A partly filled 5f shell has several states in r²SCAN, and a calculation can end in one that is up to 0.1 eV per atom above the lowest, with another gap and another ranking of the magnetic orders.", "The ground state's moments on uranium and neptunium are the spins alone, without the orbital moments that spin–orbit coupling brings. The real moments on uranium and neptunium, and their order, may be quite different, or they may vanish.", "r²SCAN puts the filled 5f levels of neptunium too high and the empty ones too low, so the real gap may be much wider than r²SCAN's, as it was by 1.5 to 2 eV in our tests of three dioxides.", "r²SCAN+U can choose the wrong magnetic order, or give one to a crystal that really has none."], "values": {"band_gap_eV": 2.19, "gap_type": "direct", "valence_top_at": "Γ", "conduction_bottom_at": "Γ", "least_direct_gap_eV": 2.19, "band_gap_with_spin_orbit_eV": null, "sizes_of_the_largest_moments_within_atomic_spheres_μB": {"Np": 2.62, "U": 1.67}}, "structure": {"cell": {"a": 6.005, "b": 6.185, "c": 10.49, "beta": 124.78}, "sites": [["Sr", "4e", 0.2351, 0.0465, 0.7476], ["U", "2a", 0, 0, 0], ["Np", "2d", 0.5, 0, 0.5], ["O", "4e", 0.144, 0.2004, 0.4454], ["O", "4e", 0.2367, 0.7041, 0.4385], ["O", "4e", 0.3598, 0.0481, 0.2519]], "relaxed_in": "r²SCAN+U (U = 1 eV on uranium)", "starting_structure": "a calculated one from the Alexandria database"}, "ground_state": {"method": "r²SCAN+U", "program": "dft", "energy_above_hull_meV_per_atom": 10, "band_gap_eV": 0.96, "band_gap_with_spin_orbit_eV": 0.87, "magnetic_order": "ferromagnetic"}, "notes_on_the_results": {"notes": ["Both edges belong to the majority spin.", "HSE06 with spin–orbit coupling isn't set up here for magnets. The change that the coupling makes in r²SCAN+U would leave a gap of 2.10 eV, but what it does to this partly filled shell there needn't hold in HSE06."]}, "run_times": {"this_property": ["HSE06 single point with band energies, 2 runs (20 atoms, 24 k-points, bands at 4 k-points, spin-polarised): 12 to 17 min each on 16 vCPUs (Intel Xeon).", "PBEsol+U single point, 2 runs (20 atoms, 8 k-points, spin-polarised): 34 s to 2.7 min each on 4 vCPUs (Intel Xeon).", "PBEsol+U search for the lowest filling of the orbitals (20 atoms, 8 k-points, spin-polarised, light settings): 4.2 min on 4 vCPUs (Intel Xeon).", "Together these used 8.3 vCPU-hours."]}}